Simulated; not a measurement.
{"material": "amorphous Si₆₃Al₃₇ oxynitride with 30% N", "family": "silicate glasses and oxynitrides", "design": {"base": "Si", "second": "Al", "second_percent": 37, "third": null, "third_percent": 0, "fourth": null, "fourth_percent": 0, "nitrogen": 30}, "nominal_atomic_percent": {"Al": 14.35, "N": 18.36, "O": 42.85, "Si": 24.44}, "method": "One cell of this glass, which learned potentials quenched from the melt and DFT then relaxed. One cell's values scatter about the glass's. Springs kept the hot anions from pairing. So fast a quench leaves more disorder than a real glass has, and the composition may really crystallise or unmix. VASP then calculated the cells in r²SCAN+rVV10 at one k-point, without spin. A cell counts as relaxed if no force is over 0.15 eV/Å. A learned potential proposes how the ions follow a strain or a field, and directions in which it slides are pinned. That can leave one cell's modulus a fifth too high. The moduli are Voigt's averages, an upper bound. Neighbours are counted within 1.32 times the cation's usual distance to its three nearest anions, and their means are over the cations. The mean bond length averages each kind of bond's median. The formation energy is from the elements' crystals and molecules, whose runs had their own cutoff and k-meshes, with no correction. The electrons' responses are plain r²SCAN's. The spectrum is of independent electrons on a finer mesh, with the empty bands raised by HSE06's shift. Tauc's line is fitted where α is 30,000 to 200,000 per cm, and no gap is given where it ends well below the cells' lowest transitions. The index is at 633 nm, from ε∞ in a finite field, with that spectrum's dispersion.", "check_against_measurements": {"summary": "Against measurements on dense films and bulk glasses of oxides and oxynitrides, this method's mean error, and its root-mean-square error in a change, were: density 1% low and 5% (45 cases); Young's modulus 18% low and 21% (29 cases); index 1% high and 3% (34 cases); dielectric constant κ 3% low and 37% (76 cases); Tauc gap 13% low and 23% (31 cases, and 1 with no value). Over amorphous materials of all sorts, they were 1% high and 2% for 50 bond lengths, and 1% high and 13% for 53 coordination numbers. No formation energy or thermal conductivity was compared.", "properties": {"density": {"bar": "met", "least_change_taken_as_resolved": "12%"}, "Young's modulus": {"bar": "missed, with an error in a change of 21% (23% among films), against a bar of 11% and 64% for predicting no change", "least_change_taken_as_resolved": "26%"}, "refractive index": {"bar": "missed, with an error in a change of 4.1% among films, against a bar of 3.5% and 19% for predicting no change", "least_change_taken_as_resolved": "7%"}, "dielectric constant κ": {"bar": "missed, with an error in a change of 37% (45% among films), against a bar of 15% and 90% for predicting no change", "least_change_taken_as_resolved": "45%"}, "Tauc gap": {"bar": "missed, with an error in a change of 23%, against a bar of 9% and 39% for predicting no change", "least_change_taken_as_resolved": "26%"}, "mean bond length": {"bar": "missed, with an error in a change of 2.7% among films, against a bar of 2% and 22% for predicting no change", "least_change_taken_as_resolved": "4%"}, "mean coordination number": {"bar": "missed, with an error in a change of 13% (15% among films), against a bar of 10% and 69% for predicting no change", "least_change_taken_as_resolved": "17%"}}}, "atoms_in_the_cell": {"Al": 14, "N": 18, "O": 42, "Si": 24}, "density_g_per_cm3": 2.793, "youngs_modulus_gpa": 127.134, "mean_coordination": 4.026, "mean_bond_length_angstrom": 1.723, "formation_energy_ev_per_atom": -2.366, "static_dielectric_constant": 7.14, "refractive_index": 1.717, "tauc_gap_ev": 5.478, "bulk_modulus_gpa": 78.74, "shear_modulus_gpa": 51.643, "electronic_dielectric_constant": 2.894, "hse06_gap_between_levels_at_gamma_ev": 4.595, "failures": [], "structure_from_the_learned_potential": {"cubic_cell_side_angstrom": 10.542, "positions_angstrom": {"Al": [[4.389, 4.636, 3.274], [5.21, 10.079, 2.598], [0.516, 5.736, 9.099], [7.292, 5.782, 2.524], [4.054, 6.322, 5.771], [1.51, 0.44, 2.303], [9.612, 4.904, 1.301], [3.651, 0.483, 10.438], [5.684, 4.051, 5.921], [9.136, 0.178, 3.266], [0.696, 10.168, 10.032], [7.242, 5.922, 9.783], [0.21, 0.858, 7.723], [6.004, 3.44, 8.998]], "N": [[2.485, 2.661, 0.174], [2.542, 10.08, 4.307], [4.118, 9.037, 10.164], [0.97, 8.473, 5.767], [0.191, 0.571, 5.9], [5.774, 5.857, 6.238], [8.3, 7.363, 9.284], [2.057, 7.212, 3.611], [2.766, 4.714, 2.356], [2.143, 10.149, 0.727], [0.292, 7.253, 8.097], [3.284, 1.824, 5.816], [3.899, 4.37, 5.149], [3.87, 0.566, 8.509], [3.932, 8.831, 2.361], [0.331, 1.325, 9.449], [8.876, 1.796, 4.129], [8.637, 4.444, 3.065]], "O": [[1.004, 9.837, 8.24], [2.965, 8.433, 7.669], [9.563, 2.297, 7.049], [7.052, 2.318, 2.26], [6.818, 8.446, 5.816], [2.093, 5.148, 9.439], [2.687, 1.822, 2.957], [10.476, 6.106, 4.85], [7.175, 4.595, 8.702], [7.839, 5.353, 0.865], [2.304, 6.21, 6.171], [6.801, 9.376, 0.091], [5.414, 2.746, 7.335], [0.314, 10.177, 3.353], [4.929, 0.759, 1.214], [2.26, 7.2, 0.99], [1.077, 3.623, 5.905], [5.641, 5.685, 2.902], [8.802, 9.517, 4.521], [8.45, 7.775, 1.46], [10.346, 4.53, 8.094], [5.585, 8.849, 8.254], [8.632, 10.481, 1.648], [4.195, 7.885, 4.99], [8.993, 9.046, 7.205], [10.322, 3.705, 0.271], [0.298, 5.68, 2.306], [10.197, 6.214, 0.042], [0.444, 1.61, 1.613], [4.52, 4.122, 9.583], [4.957, 0.665, 3.913], [6.662, 9.215, 2.715], [2.913, 3.147, 7.793], [6.249, 2.306, 10.282], [4.651, 3.162, 1.975], [5.797, 6.855, 10.198], [7.832, 6.405, 4.349], [7.861, 0.534, 6.31], [6.608, 3.371, 4.629], [8.399, 6.591, 6.752], [9.038, 4.266, 5.688], [10.246, 8.909, 0.01]], "Si": [[0.588, 2.351, 0.187], [9.345, 7.61, 0.044], [1.805, 6.173, 2.243], [7.067, 6.838, 5.851], [10.176, 3.81, 6.737], [9.132, 5.334, 4.469], [7.661, 9.233, 1.473], [8.051, 9.489, 5.938], [2.985, 3.87, 9.445], [3.239, 8.452, 3.841], [2.673, 3.47, 5.968], [5.83, 2.181, 1.252], [7.793, 2.971, 3.578], [3.055, 8.624, 0.943], [3.462, 0.972, 4.341], [9.18, 1.325, 5.703], [5.776, 8.397, 9.851], [1.312, 8.411, 7.452], [1.286, 6.921, 5.11], [2.967, 3.15, 1.789], [4.044, 9.362, 8.427], [9.145, 7.544, 7.84], [0.894, 9.94, 4.919], [3.996, 1.83, 7.393]]}}, "structure_relaxed_by_dft": {"cubic_cell_side_angstrom": 10.552, "positions_angstrom": {"Al": [[4.365, 4.661, 3.257], [5.224, 10.105, 2.604], [0.511, 5.734, 9.103], [7.295, 5.755, 2.559], [4.062, 6.32, 5.767], [1.532, 0.436, 2.323], [9.617, 4.927, 1.304], [3.662, 0.487, 10.453], [5.681, 4.041, 5.904], [9.153, 0.158, 3.252], [0.713, 10.188, 10.047], [7.254, 5.933, 9.817], [0.209, 0.87, 7.738], [6.013, 3.454, 8.995]], "N": [[2.49, 2.674, 0.166], [2.542, 10.101, 4.291], [4.132, 9.039, 10.178], [0.99, 8.481, 5.775], [0.197, 0.57, 5.913], [5.774, 5.847, 6.226], [8.307, 7.38, 9.301], [2.054, 7.226, 3.616], [2.74, 4.725, 2.35], [2.161, 10.16, 0.74], [0.279, 7.249, 8.095], [3.279, 1.831, 5.824], [3.896, 4.362, 5.123], [3.87, 0.567, 8.519], [3.96, 8.831, 2.371], [0.336, 1.333, 9.465], [8.894, 1.774, 4.123], [8.655, 4.425, 3.072]], "O": [[0.976, 9.848, 8.248], [2.948, 8.441, 7.707], [9.564, 2.282, 7.059], [7.051, 2.32, 2.265], [6.823, 8.437, 5.794], [2.09, 5.16, 9.448], [2.694, 1.835, 2.965], [10.489, 6.11, 4.864], [7.2, 4.608, 8.739], [7.851, 5.386, 0.893], [2.317, 6.19, 6.168], [6.8, 9.388, 0.086], [5.407, 2.763, 7.339], [0.32, 10.191, 3.355], [4.93, 0.769, 1.223], [2.264, 7.22, 0.998], [1.07, 3.615, 5.911], [5.638, 5.693, 2.902], [8.835, 9.516, 4.52], [8.476, 7.817, 1.449], [10.366, 4.512, 8.112], [5.584, 8.848, 8.251], [8.669, 10.506, 1.621], [4.177, 7.902, 5.019], [8.99, 9.038, 7.2], [10.334, 3.711, 0.304], [0.273, 5.726, 2.312], [10.204, 6.216, 0.032], [0.48, 1.618, 1.627], [4.522, 4.134, 9.567], [4.964, 0.661, 3.93], [6.701, 9.285, 2.718], [2.9, 3.15, 7.811], [6.23, 2.331, 10.293], [4.642, 3.182, 1.974], [5.8, 6.853, 10.206], [7.846, 6.39, 4.347], [7.856, 0.518, 6.292], [6.639, 3.352, 4.646], [8.397, 6.583, 6.761], [9.054, 4.263, 5.697], [10.295, 8.909, 0.002]], "Si": [[0.581, 2.354, 0.195], [9.372, 7.626, 0.041], [1.795, 6.192, 2.247], [7.068, 6.826, 5.848], [10.181, 3.796, 6.751], [9.158, 5.323, 4.47], [7.679, 9.266, 1.457], [8.056, 9.479, 5.926], [2.983, 3.879, 9.456], [3.244, 8.463, 3.847], [2.669, 3.481, 5.96], [5.823, 2.199, 1.26], [7.813, 2.955, 3.585], [3.075, 8.636, 0.953], [3.467, 0.983, 4.346], [9.19, 1.308, 5.705], [5.787, 8.396, 9.849], [1.295, 8.422, 7.466], [1.293, 6.924, 5.122], [2.946, 3.159, 1.788], [4.043, 9.37, 8.446], [9.142, 7.541, 7.848], [0.897, 9.947, 4.925], [3.989, 1.837, 7.404]]}}, "run_times": ["melt and quench on the learned potential PET-MAD-S 1.6 (with VASP's single points, to correct its pressure), 6 runs (98 atoms): 5,170 to 7,918 s each on 4 vCPUs (AMD EPYC).", "r²SCAN+rVV10 relaxation in VASP, 6 runs (98 atoms): 201 to 307 s each on 16 vCPUs (AMD EPYC, Intel Xeon).", "r²SCAN response to a field in VASP, 4 runs (98 atoms): 493 to 1,416 s each on 16 vCPUs (AMD EPYC).", "r²SCAN+rVV10 force constants in VASP, 4 runs (98 atoms): 286 to 608 s each on 16 vCPUs (AMD EPYC, Intel Xeon).", "r²SCAN+rVV10 elastic constants in VASP, 6 runs (98 atoms): 432 to 780 s each on 16 vCPUs (AMD EPYC, Intel Xeon).", "HSE06 levels in VASP, 4 runs (98 atoms): 81 to 147 s each on 16 vCPUs (AMD EPYC, Intel Xeon).", "r²SCAN optical spectrum in VASP, 4 runs (98 atoms): 304 to 559 s each on 16 vCPUs (AMD EPYC, Intel Xeon)."]}